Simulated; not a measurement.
{"formula": "Sc2(SO4)3", "space_group": "R-3c", "property": "electric field gradients and quadrupole couplings", "method": {"name": "r²SCAN", "program": "dft", "known_error": "In our tests on 74 crystals, 83 quadrupole couplings of various elements lay typically 10% from the measured ones, and within 25% four times in five, though small ones can be far off."}, "notes": ["The gradients are for atoms at rest. Vzz is the tensor's principal value of largest size. A coupling is the size of eQVzz/h, for the isotope's tabulated quadrupole moment Q (Stone, IAEA, INDC(NDS)-0833, 2021). A site's number counts its element's sites in the structure's order.", "The remaining notes are on the crystal's structure and ground state.", "The gap in r²SCAN is typically 20 to 30% too narrow, by our tests."], "values": {"sites": {"Sc": {"Vzz_1e21_V_per_m2": 0.41, "asymmetry": 0.0, "Vzz_axis": "along c", "isotope": "45Sc", "quadrupole_coupling_size_MHz": 2.2, "highest_NQR_line_MHz": 0.472}, "S": {"Vzz_1e21_V_per_m2": 0.89, "asymmetry": 0.19, "isotope": "33S", "quadrupole_coupling_size_MHz": 1.49, "highest_NQR_line_MHz": 0.748}, "O1": {"Vzz_1e21_V_per_m2": 14.1, "asymmetry": 0.03, "isotope": "17O", "quadrupole_coupling_size_MHz": 8.7, "highest_NQR_line_MHz": 2.61}, "O2": {"Vzz_1e21_V_per_m2": 14.1, "asymmetry": 0.02, "isotope": "17O", "quadrupole_coupling_size_MHz": 8.72, "highest_NQR_line_MHz": 2.62}}}, "structure": {"cell": {"a": 8.791, "c": 22.628}, "sites": [["Sc", "12c", 0, 0, 0.1438], ["S", "18e", 0.2865, 0, 0.25], ["O", "36f", 0.0284, 0.206, 0.9084], ["O", "36f", 0.0286, 0.2055, 0.1974]], "relaxed_in": "r²SCAN", "starting_structure": "a measured one from the Crystallography Open Database"}, "ground_state": {"method": "r²SCAN", "program": "dft", "energy_above_hull_meV_per_atom": 0, "magnetic_order": "none"}, "run_times": {"this_property": ["r²SCAN single point with electric field gradients (34 atoms, 108 k-points): 9 s on 16 vCPUs (AMD EPYC)."]}}